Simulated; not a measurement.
{"formula": "Sc2SbSe", "space_group": "R-3m", "property": "electric field gradients and quadrupole couplings", "method": {"name": "r²SCAN", "program": "dft", "known_error": "In our tests on 74 crystals, 83 quadrupole couplings of various elements lay typically 10% from the measured ones, and within 25% four times in five, though small ones can be far off."}, "notes": ["The gradients are for atoms at rest. Vzz is the tensor's principal value of largest size. A coupling is the size of eQVzz/h, for the isotope's tabulated quadrupole moment Q (Stone, IAEA, INDC(NDS)-0833, 2021).", "Spin–orbit coupling is left out, which can move the gradients at and beside Sb. In our tests it moved some heavy elements' by next to nothing, and Bi's in Bi₂Se₃ by over half."], "caution": "Some of these results are doubtful; see the notes after them.", "values": {"sites": {"Sc": {"Vzz_1e21_V_per_m2": 0.07, "asymmetry": 0.0, "isotope": "45Sc", "quadrupole_coupling_size_MHz": 0.353, "highest_NQR_line_MHz": 0.076}, "Sb": {"Vzz_1e21_V_per_m2": -0.5, "asymmetry": 0.0, "Vzz_axis": "along c", "isotope": "121Sb", "quadrupole_coupling_size_MHz": 6.57, "highest_NQR_line_MHz": 1.97}, "Se": {"Vzz_1e21_V_per_m2": -2.57, "asymmetry": 0.0}}}, "structure": {"cell": {"a": 4.001, "c": 19.772}, "sites": [["Sc", "6c", 0, 0, 0.2456], ["Sb", "3a", 0, 0, 0], ["Se", "3b", 0, 0, 0.5]], "relaxed_in": "r²SCAN", "starting_structure": "a calculated one from the Alexandria database"}, "ground_state": {"method": "r²SCAN", "program": "dft", "energy_above_hull_meV_per_atom": 38, "magnetic_order": "none"}, "notes_on_the_results": {"notes": ["By Löwdin's projections, Sb's p orbital along the axis of Vzz holds 1.39 electrons, and the two across it 1.35 each on average. These counts move charge from anions to cations, so they compare only between sites with like neighbours, and to about 0.03 electron. In our tests an imbalance of under 0.2 electron followed the gradient poorly.", "At Sc and Se, a coarser mesh of k-points may change the gradient by up to a quarter, or by 0.04 × 10²¹ V/m² where it is small.", "The remaining notes are on the crystal's structure and ground state.", "The crystal lies 38 meV per atom above another structure of this formula, one built by analogy with a form of Sc₂SbS, in space group Pnma."]}, "run_times": {"this_property": ["r²SCAN single point with electric field gradients (4 atoms, 10,976 k-points): 19 s on 16 vCPUs (AMD EPYC).", "r²SCAN single point with electric field gradients (4 atoms, 4,000 k-points): 23 s on 4 vCPUs (AMD EPYC).", "r²SCAN single point (4 atoms, 2,704 k-points): 26 s on 4 vCPUs (AMD EPYC).", "Together these used 8.3 vCPU-minutes."]}}